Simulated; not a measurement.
{"formula": "ZnPdF6", "space_group": "R-3", "property": "point defect", "of": {"defect": "Pd vacancy"}, "method": {"name": "HSE06 supercell at one k-point, with the atoms held where r²SCAN left them after a search in PBEsol, and corrected for its size", "program": "VASP 6.6.1, with our DFT code for the band gap and the permittivities, and pydefect 0.10.1 for the correction"}, "notes": ["Charges from +2 to −4 were calculated, in a supercell of 64 atoms whose images lie 9.9 Å apart. There, at one mean-value k-point, away from Γ, VASP relaxed 36 defect structures with PBEsol, and then, with r²SCAN, the best at each charge that the defect held. A relaxation stops, often at its first step in the second functional, once it is predicted to gain under 4 meV more in the first or 8 meV in the second, and that gain is counted. One that runs out of steps may have up to 50 meV left. The size correction (after Kumagai and Oba) uses a static permittivity of 6.0 to 7.0 by axis.", "Each charge's spin was chosen at a k-point that splits degenerate levels, and in PBEsol unless another came close there, so a higher one may be the true one.", "In such a compound of Pd, HSE06's gap may be too wide as well as too narrow, and the levels' depths err with it.", "The remaining notes are on the crystal's structure and ground state.", "In our tests on compounds of Rh, Ir, Pd, Pt or Au with oxygen or a halogen, the gap in r²SCAN was typically 30 to 50% narrower than HSE06's, which may itself be too wide."], "caution": "Some of these results are doubtful; see the notes after them.", "structure": {"cell": {"a": 4.954, "c": 13.646}, "sites": [["Zn", "3a", 0, 0, 0], ["Pd", "3b", 0, 0, 0.5], ["F", "18f", 0.0102, 0.3594, 0.2485]], "relaxed_in": "r²SCAN", "starting_structure": "a measured one from the Crystallography Open Database"}, "values": {"host_band_gap_eV": 3.87, "stable_charges": [0, -1], "further_charges_may_be_stable": true, "transition_levels": [{"charges": "0/-1", "above_valence_band_eV": 1.97, "below_conduction_band_eV": 1.89}]}, "ground_state": {"method": "r²SCAN", "program": "our DFT code", "energy_above_hull_meV_per_atom": 0, "magnetic_order": "none"}, "notes_on_the_results": {"notes": ["VASP then ran HSE06 on four of the defect's structures and on the perfect cell, with the atoms held. Those are the states that were stable in r²SCAN or might become so, and the hybrid hasn't tested any other charge. The valence-band top is the perfect cell's highest level, moved by r²SCAN's step from its k-point to the true top, and the gap of 3.9 eV is HSE06's by our DFT code.", "As the Fermi level rises through the gap, the defect's charge goes from 0 to −1. (0/−1) lies 1.97 eV above the valence-band top and 1.89 eV below the conduction-band bottom. No positive state was found to be stable in the gap.", "Counting from the valence-band top, the study from r²SCAN's energies, in the same gap, has (0/−1) at 1.94 eV; (−1/−3) at 3.62 eV.", "At a charge of −1, with three unpaired electrons and 95% of the atoms' spin on six F, its 6 nearest F (at first 1.92 Å away) move by up to 0.2 Å outwards and 0.2 Å inwards. At a charge of 0, with four unpaired electrons and 97% of the atoms' spin on six F, its 6 nearest F (at first 1.92 Å away) move by up to 0.1 Å outwards and 0.4 Å inwards.", "At a charge of 0 at least one starting structure didn't settle, or rearranged the whole cell, and is left out. At a charge of −2 or above, the vacancy's holes can bond the anions around it in many ways. So further starting structures brought those anions together, or moved one towards the empty site. The most promising new structures, if any, were also relaxed in r²SCAN, and count where it finds them clearly lower. A still lower one isn't ruled out.", "The closed shell at a charge of −4 didn't come out stable, but may be, since in r²SCAN the size correction and the valence-band top's move to HSE06's come to over two thirds of its level's height.", "In r²SCAN another spin lay about as low at a charge of −1. The hybrid wasn't run with that spin, so such a charge may be more stable than it seems here."], "on_the_method": {"known_error": "This sort of defect wasn't checked systematically, but donors' levels deeper than 0.1 eV were 0.3 eV from measured ones on average, and anion vacancies' 0.5 eV."}}, "run_times": {"this_property": ["Our DFT code, r²SCAN single point (8 atoms, 100 k-points): 5 s on 4 vCPUs (AMD EPYC).", "Our DFT code, HSE06 single point with band energies (8 atoms, 100 k-points, bands at 1 k-point): 22 s on 16 vCPUs (AMD EPYC).", "Our DFT code, r²SCAN single point with band energies (8 atoms, 6×6×6 k-mesh, bands at 4 k-points): 6 s on 4 vCPUs (AMD EPYC).", "Our DFT code, r²SCAN DFPT Γ-point phonons, permittivity and Born charges with their ground state (8 atoms, 196 k-points, further k-points of its own for the field's response): 17 s on 16 vCPUs (AMD EPYC).", "pydefect, finite-size charge corrections, 34 runs: 1 to 3 s each on 4 vCPUs, summing to 73 s.", "Its runs, timed or not, include those on the perfect crystal, and the semilocal search for the defect's structures."]}}